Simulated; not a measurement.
{"formula": "Ba2Te3O8", "space_group": "C2/c", "property": "refractive index and optical absorption", "method": {"name": "r²SCAN+rVV10 by independent particles, moved to HSE06's gap, without excitons, local fields, phonons or spin–orbit coupling", "program": "dft", "known_error": "In our tests on 54 crystals with direct gaps over 1.2 eV, it missed the refractive index measured below the gap by 3% on average, while Abbe numbers were about a quarter too high, and absorption near the edge was often only half the measured."}, "notes": ["If p, d or f levels of Te form a band edge, spin–orbit coupling mixes them, which can brighten a weak or forbidden transition, though not one that parity forbids.", "Coordinates of k are in the reciprocal axes of the conventional cell.", "The remaining notes are on the crystal's structure and ground state.", "The gap in r²SCAN+rVV10 is typically 20 to 30% too narrow, by our tests."], "values": {"refractive_index_at_long_wavelengths": 1.73, "electronic_permittivity": 2.99, "refractive_index_at_589_nm": 1.76, "refractive_index_at_589_nm_by_polarisation": {"along b": 1.73, "at 49° from a": 1.73, "at 40° from c": 1.83}, "birefringence_at_long_wavelengths": 0.089, "birefringence_at_589_nm": 0.1, "abbe_number": 30, "onset_of_direct_absorption_at_1_per_μm_eV": 4.97, "onset_above_band_gap_eV": 0.03, "onset_of_direct_absorption_at_10_per_μm_eV": 5.33, "direct_absorption_at_589_nm_per_μm": 0, "efficiency_of_an_ideal_solar_cell_0.5_μm_thick_by_direct_absorption_percent": 0.0}, "structure": {"cell": {"a": 14.74, "b": 6.309, "c": 13.724, "beta": 98.93}, "sites": [["Ba", "8f", 0.2248, 0.1301, 0.3528], ["Te", "4e", 0, 0.8442, 0.25], ["Te", "8f", 0.1183, 0.0955, 0.084], ["O", "8f", 0.0522, 0.0245, 0.3496], ["O", "8f", 0.1219, 0.1225, 0.6843], ["O", "8f", 0.1738, 0.3016, 0.1693], ["O", "8f", 0.2202, 0.021, 0.5394]], "relaxed_in": "r²SCAN+rVV10", "starting_structure": "a guess, made by putting other elements into another crystal's structure, and relaxing or resizing it with learned potentials"}, "ground_state": {"method": "r²SCAN+rVV10", "program": "dft", "energy_above_hull_meV_per_atom": 96, "magnetic_order": "none"}, "notes_on_the_results": {"notes": ["Every transition is moved up by 0.94 eV, which makes the least direct gap 4.94 eV, as in HSE06. That is also its band gap.", "The transition across r²SCAN+rVV10's least direct gap, at the zone-boundary point k = (0.5, 0.5, −0.5), is weak: its Kane energy 2|p|²/m is 0.05 eV, as a mean over polarisations. That is summed over the 2 transitions within about 0.03 eV of the lowest. The first transition at that point whose mean Kane energy is 1 eV or more lies 1.15 eV higher.", "The polarisations' onsets lie close together: their spread, from where one reaches 1 per μm to where all do, is 0.05 eV.", "Up to 12 eV, the mean ε₂, smoothed by 0.1 eV, has peaks of 3.9 at 6.6 eV and 3.4 at 9.6 eV.", "The onsets share the error of HSE06's gap. In our tests on crystals other than halides to which it gave 4 to 6 eV, HSE06 missed 14 measured band gaps by 0.4 eV on average, nearly always too narrow, and 28 edges of absorption by as much, either way."]}, "run_times": {"this_property": ["HSE06 single point with band energies (26 atoms, 9 k-points, bands at 6 k-points): 27 s on 16 vCPUs (AMD EPYC).", "r²SCAN+rVV10 single point with independent-particle optics (26 atoms, 30 k-points, 252 bands, k·p interpolation between the k-points): 46 s on 16 vCPUs (AMD EPYC).", "r²SCAN+rVV10 single point with independent-particle optics (26 atoms, 30 k-points, 1 k-point for the optics, 78 empty bands): 34 s on 16 vCPUs (AMD EPYC).", "Together these used 29 vCPU-minutes."]}}